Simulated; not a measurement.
{"formula": "LaSeS", "space_group": "P2_1/c", "property": "band gap under pressure", "method": {"name": "r²SCAN, from cells of slightly less and more volume with the shape and atoms relaxed, at 0 K", "program": "dft", "known_error": "In our tests of r²SCAN on nine mostly stiff crystals without moments, the gap's dE/d ln V was on average 1.0 eV from the measured one and its dE/dP 7 meV per GPa, though a soft crystal's error per GPa can be many times that."}, "caution": "The crystal's structure or ground state is in some doubt; see the notes after the results.", "structure": {"cell": {"a": 8.403, "b": 4.189, "c": 8.397, "beta": 90.19}, "sites": [["La", "4e", 0.2142, 0.2162, 0.3724], ["Se", "4e", 0.4976, 0.6779, 0.3829], ["S", "4e", 0.1336, 0.7389, 0.126]], "relaxed_in": "r²SCAN", "starting_structure": "a calculated one from the Materials Project"}, "values": {"gap_slope_with_pressure_meV_per_GPa": -67.5, "gap_slope_with_log_volume_eV": 4.71, "least_direct_gap_slope_with_log_volume_eV": 3.34, "hydrostatic_bulk_modulus_GPa": 69.8}, "ground_state": {"method": "r²SCAN", "program": "dft", "energy_above_hull_meV_per_atom": 0, "band_gap_eV": 0.11, "magnetic_order": "none"}, "notes_on_the_results": {"notes": ["With 1% less and more volume (steps of 0.01 in ln V), and the shape and atoms relaxed, the pressure changes by +0.72 and −0.68 GPa, which is a bulk modulus of 69.8 GPa. Each 1% of volume changes a by 0.27%, b by 0.38% and c by 0.36%, and the angles too.", "The r²SCAN gap changes by −46 meV when squeezed and by +48 meV when stretched, so dE/d ln V is 4.71 eV and dE/dP is −67.5 meV per GPa.", "The least direct gap changes by −33 meV when squeezed and by +34 meV when stretched, so its dE/d ln V is 3.34 eV and its dE/dP is −47.9 meV per GPa.", "The remaining notes are on the crystal's structure and ground state.", "In r²SCAN, a gap as narrow as this crystal's is often half the real one, or less."]}, "run_times": {"this_property": ["r²SCAN relaxation in a fixed cell, 7 runs (12 atoms, 150 k-points): from 9 s (4 steps) to 49 s (5 steps) on 16 vCPUs, summing to 2.9 min.", "r²SCAN single point with band energies, 3 runs (12 atoms, 72 k-points, bands at 139 k-points): 8 to 19 s each on 16 vCPUs, summing to 45 s.", "Together these used 58 vCPU-minutes."]}}